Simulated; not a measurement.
{"formula": "Ca(OH)2", "space_group": "P-3m1", "property": "the elastic constants, and the bulk, shear and Young's moduli, in a hybrid", "method": {"name": "small strains in a hybrid, starting from the crystal as relaxed in r²SCAN0", "program": "dft", "run_in": "r²SCAN0", "as_run": ["The DFT code strained the relaxed crystal in r²SCAN0. Its stresses are corrected for a coarse k-mesh by runs of r²SCAN."], "by_quantity": ["bulk modulus: r²SCAN0, Hill's mean"], "in_general": "The crystal is strained slightly along each independent direction, in the hybrid that relaxed it and its own magnetic order. Each cell's atoms are relaxed on a coarse k-mesh, and r²SCAN's change of stress on a fine one corrects for that, except in a magnetic or correlated insulator, or where a strain nearly closes r²SCAN's gap. The moduli are Hill's means at 0 K. The DFT code relaxes the crystal and each strained cell's atoms, and gives the stresses. Our own scripts combine them and fit the constants."}, "notes": ["The DFT code strained the relaxed crystal in r²SCAN0. Its stresses are corrected for a coarse k-mesh by runs of r²SCAN."], "caution": "Some of these results are doubtful; see the notes after them.", "structure": {"cell": {"a": 3.573, "c": 4.852}, "sites": [["Ca", "1a", 0, 0, 0], ["O", "2d", "1/3", "2/3", 0.235], ["H", "2d", "1/3", "2/3", 0.4317]], "relaxed_in": "r²SCAN0", "starting_structure": "a measured one from the Crystallography Open Database"}, "values": {"bulk_modulus_in_GPa": 37, "shear_modulus_in_GPa": 23, "Young's_modulus_in_GPa": 56}, "notes_on_the_results": {"notes": ["Elastic constants in GPa (atoms relaxed under strains of about 1%, x along a and y in the plane of a and b): C₁₁ = 112, C₁₂ = 35.4, C₁₃ = 10.5, C₃₃ = 41.8, C₄₄ = 11.8, C₁₄ = −0.4.", "A polycrystal, by Hill's mean: bulk modulus 36.7 GPa, shear modulus 22.6 GPa, Young's modulus 56.3 GPa, Poisson's ratio 0.24. The crystal is so anisotropic that the mean is only a rough guide, since Reuss's and Voigt's bounds put the shear modulus between 18.9 and 26.3 GPa.", "Held at the hybrid's lattice and not its own, and with its atoms relaxed, r²SCAN gives a bulk modulus of 38.3 GPa and a shear modulus of 22.7 GPa."]}, "run_times": {"this_calculation": ["r²SCAN relaxation in a fixed cell for the elastic constants, 5 runs (5 atoms, 384 k-points): from 5 s (4 steps) to 11 s (5 steps) on 4 vCPUs (AMD EPYC), summing to 48 s.", "r²SCAN0 relaxation in a fixed cell for the elastic constants, 4 runs (5 atoms, 72 k-points): from 7 s (1 step) to 12 s (2 steps) on 16 vCPUs (AMD EPYC), summing to 38 s.", "r²SCAN single point for the elastic constants, 8 runs (5 atoms): from 1 s (72 k-points) to 2 s (384 k-points) on 4 vCPUs (AMD EPYC), summing to 12 s.", "Together these used 14 vCPU-minutes."]}}